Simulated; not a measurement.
{"formula": "CaAlTaO5", "space_group": "C2/c", "property": "point defect", "of": {"defect": "Ta on Al's site"}, "method": {"name": "r²SCAN supercell at one k-point, searched from several starting structures in PBEsol, relaxed in VASP, given its energies by single points in our DFT code, corrected for its size, and set against HSE06's band edges", "program": "VASP 6.6.1 for the supercells' structures, with our DFT code for their energies, our DFT code for the band edges and the permittivity, and pydefect 0.10.1 for the correction", "known_error": "This sort of defect wasn't checked systematically, but donors' levels deeper than 0.1 eV were 0.4 eV from measured ones on average, and anion vacancies' 0.6 eV; formation energies were 0.5 eV off for Schottky and Frenkel pairs, nearly all in halides, and a like calculation of neutral oxygen vacancies was 0.8 eV off. All those tests but the oxygen vacancies' had VASP's energies for the supercells, and not our DFT code's. The cells weren't relaxed again in our DFT code, which would usually change the energies only slightly."}, "notes": ["Charges from +2 to 0 were calculated, in a supercell of 80 atoms whose images lie 10.3 Å apart. There, at one mean-value k-point, away from Γ, VASP relaxed eleven defect structures with PBEsol, and then, with r²SCAN, the best at each charge that the defect held. A relaxation stops, often at its first step in the second functional, once it is predicted to gain under 4 meV more in the first or 8 meV in the second, and that gain is counted. One that runs out of steps may have up to 50 meV left. The size correction (after Kumagai and Oba) uses a static permittivity of 12 to 55 by axis.", "Each charge's spin was chosen at a k-point that splits degenerate levels, and in PBEsol unless another came close there, so a higher one may be the true one. Only the nearest neighbours are listed, so longer bonds may be left out. In such a compound of Ta, HSE06's gap may be too wide as well as too narrow, and the levels' depths err with it. The edges' error also passes into the formation energies of charged states, and of those with a shallow or localised carrier.", "The remaining notes are on the crystal's structure and ground state.", "In a wide-gap oxide of Ti, V, Nb, Ta, Mo or W, the gap in r²SCAN is typically 0 to 15% below the measured edge of absorption, by our tests."], "caution": "Some of these results are doubtful; see the notes after them.", "structure": {"cell": {"a": 6.719, "b": 8.939, "c": 7.368, "beta": 114.4}, "sites": [["Ca", "4e", 0, 0.3325, 0.25], ["Al", "4e", 0, 0.6835, 0.25], ["Ta", "4a", 0, 0, 0], ["O", "4e", 0, 0.0744, 0.25], ["O", "8f", 0.1037, 0.2038, 0.6128], ["O", "8f", 0.1913, 0.4419, 0.9127]], "relaxed_in": "r²SCAN", "starting_structure": "a calculated one from the Materials Project"}, "values": {"host_band_gap_eV": 5.54, "stable_charges": [2, 0], "further_charges_may_be_stable": true, "transition_levels": [{"charges": "+2/0", "above_valence_band_eV": 4.49, "below_conduction_band_eV": 1.06}], "formation_energy_with_fermi_level_at_valence_band_top_eV": {"+2": -7.28, "0": 1.69}, "formation_energy_with_fermi_level_in_mid_gap_eV": -1.73, "growth_for_these_energies": {"favours_the_defect": "most", "chemical_potentials_from_elements_at_0_K_eV": {"Ta": 0.0, "Al": -1.5}, "in_equilibrium_with": ["the phases into which the crystal would decompose, in its place", "elemental Ta", "solid Al₂O₃ from the Materials Project", "solid CaTa₂O₆ from the Materials Project", "solid Ca₂AlTaO₆ from OQMD"]}, "opposite_growth": {"chemical_potentials_from_elements_at_0_K_eV": {"Ta": -8.53, "Al": -6.62}, "in_equilibrium_with": ["the phases into which the crystal would decompose, in its place", "O₂ gas at 1000 K and 1 bar", "solid Al₂O₃ from the Materials Project", "solid CaTa₂O₆ from the Materials Project", "solid Ca₂AlTaO₆ from OQMD"], "adds_to_formation_energy_eV": 3.41}}, "ground_state": {"method": "r²SCAN", "program": "our DFT code", "energy_above_hull_meV_per_atom": 7, "magnetic_order": "none"}, "notes_on_the_results": {"notes": ["Aligned by the mean electrostatic potential, HSE06's valence-band top lies 0.76 eV below r²SCAN's, and its conduction-band bottom 0.31 eV above r²SCAN's, whose gap is 4.47 eV with the supercell's settings. These values leave out spin–orbit coupling, which narrows the ground state's gap by 0.05 eV. Unless it is said below, a deep level stays put while those edges move, so its depth changes by that edge's shift.", "The formation energies and levels are from single points in our DFT code with r²SCAN, at the same k-point, on the structures that VASP relaxed: the perfect cell's and the defect's at charges of +2, +1 and 0, and also as the trapped electron distorts it. The elements' energies are our DFT code's too, as the chemical potentials are. The structures, the spins, the orbitals that decide which states count and the relaxation that follows a capture are VASP's. So are r²SCAN's own gap and band edges above.", "The level (+2/0) takes more than one electron at once, but there the charge +1 lies 0.08 eV higher with its electron self-trapped (and its self-interaction taken out), so near that a negative U isn't shown.", "At a charge of +2, it has 4 O at 1.85 to 1.87 Å, where Al had 4 O at 1.76 Å. At a charge of 0, it has 4 O at 1.88 to 1.93 Å, where Al had 4 O at 1.76 Å.", "These energies put the crystal 7 meV per atom above its competing phases of other formulas, which is within the functional's error, so it is taken as level with them, which narrows the chemical potentials' range or fixes them.", "The following capture's numbers are only for information, and aren't settled, since one of its two states is never stable. At a charge of +1 the defect can capture a hole from the valence-band top, which frees 4.57 eV. The atoms then move, by 4.5 amu^½ Å in mass-weighted distance, and give 1.46 eV to phonons, so the emission peaks at 3.11 eV. Of that relaxation, 0.49 eV is the correction for the cell's size, mostly for the ions' polarisation beyond it. The motion and its forces are only those within the cell. By the forces that set off that motion, the phonons' mean energy is 68 meV, and so the Huang–Rhys factor is 21. That makes the band 0.74 eV wide at half its height in the cold, and 0.80 eV at 300 K. The two states' parabolas cross 1.7 eV up, which is the classical barrier to capture without light. Any error in HSE06's gap passes into these energies. This capture is at the level (+2/+1), 4.57 eV above the valence-band top and 0.98 eV below the conduction-band bottom. That isn't among the levels above, since the state at a charge of +1 misses being stable by 0.08 eV where it comes nearest. In that state the electron traps itself. 71% of its orbital is on one Ta. The Ta's 4 bonds to O, of 1.85 to 1.87 Å, lengthen by between 0.04 and 0.06 Å.", "Where Ta has a partly filled d or f shell, its levels are less sure, since r²SCAN misplaces such a shell. No run was made at a negative charge, since the search stops where PBEsol shows no level of the defect's own for more electrons, so such a state isn't ruled out.", "With the Fermi level at the valence-band top, the formation energy is −2.71 eV at a charge of +1. By these runs that charge is never stable.", "O₂ is taken as no richer than at 1000 K and 1 bar, and all else is at 0 K. With the Fermi level less than 3.64 eV above the valence-band top its energy is below zero, so it would form until it had pushed the Fermi level back."]}, "run_times": {"this_property": ["Our DFT code, r²SCAN single point (16 atoms, 48 k-points): 11 s on 4 vCPUs (Intel Xeon Platinum 8488C).", "Our DFT code, HSE06 single point with band energies (16 atoms, 30 k-points, bands at 2 k-points): 37 s on 16 vCPUs (AMD EPYC).", "Our DFT code, r²SCAN single point with band energies (16 atoms, 96 k-points, bands at 4 k-points): 16 s on 4 vCPUs (AMD EPYC).", "Our DFT code, r²SCAN DFPT Γ-point phonons, permittivity and Born charges with their ground state (16 atoms, 48 k-points, further k-points of its own for the field's response): 32 s on 16 vCPUs (AMD EPYC).", "pydefect, finite-size charge corrections, 16 runs: 3 to 5 s each on 4 vCPUs (AMD EPYC), summing to 55 s.", "Our DFT code, r²SCAN single point, 5 runs (80 atoms, 1 k-point): from 20 s (charged cell) to 47 s on 4 vCPUs (Intel Xeon), summing to 2.5 min.", "Our DFT code, r²SCAN single point with band energies (16 atoms, 96 k-points, bands at 15 k-points): 23 s on 4 vCPUs (Intel Xeon).", "Its runs, timed or not, include those on the perfect crystal, and any on an element, but not those behind its hull of competing phases."]}}